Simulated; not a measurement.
{"formula": "K3Na3ZnF8", "space_group": "R-3m", "property": "band gap", "method": {"name": "HSE06, without phonons or spin–orbit coupling, but for the values that name the coupling", "program": "dft"}, "notes": ["Coordinates of k are in the reciprocal axes of the conventional cell."], "structure": {"cell": {"a": 6.723, "c": 17.888}, "sites": [["K", "9d", 0.5, 0, 0.5], ["Na", "9e", 0.5, 0, 0], ["Zn", "3a", 0, 0, 0], ["F", "6c", 0, 0, 0.2626], ["F", "18h", 0.1474, 0.8526, 0.0636]], "relaxed_in": "r²SCAN", "starting_structure": "a calculated one from the Alexandria database"}, "values": {"band_gap_eV": 7.16, "gap_type": "indirect, but nearly direct", "valence_top_at": "zone-boundary point k = (0, 0.5, 1)", "conduction_bottom_at": "Γ", "least_direct_gap_eV": 7.18, "least_direct_gap_at": "Γ", "band_gap_with_spin_orbit_eV": 7.15}, "ground_state": {"method": "r²SCAN", "program": "dft", "energy_above_hull_meV_per_atom": 48, "band_gap_eV": 5.58, "magnetic_order": "none"}, "notes_on_the_results": {"notes": ["The gap with spin–orbit coupling is HSE06's, less the 0.01 eV that the coupling takes from the gap in r²SCAN on this structure."], "on_the_method": {"known_error": "In our tests on 19 halides to which it gave over 6 eV, HSE06 was 2 eV narrower than the measured gap on average."}}, "run_times": {"this_property": ["HSE06 single point with band energies (15 atoms, 3×3×3 k-mesh, bands at 3 k-points): 20 s on 16 vCPUs (AMD EPYC).", "r²SCAN+SOC single point with band energies (15 atoms, 50 k-points, with a search for the band edges over many further k-points): 12 s on 16 vCPUs (Intel Xeon).", "Together these used 8.5 vCPU-minutes.", "Of these, the runs added for a study of the band edges with spin–orbit coupling (methods run: r²SCAN+SOC) used 3.2 vCPU-minutes.", "A calculation may also rest on runs that weren't added for it."]}}